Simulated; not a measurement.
{"formula": "NpVI6", "space_group": "P-31m", "property": "a calculation that gave no result", "of": {"calculation": "an absorption spectrum", "settings": {"gap": "HSE06", "wavelength": 589, "thickness": 500}}, "method": {"name": "an absorption spectrum, for the crystal as relaxed in r²SCAN+U+rVV10 (U = 1 eV on V)", "program": "dft"}, "notes": ["The remaining notes are on the crystal's structure and ground state.", "A partly filled 5f shell has several states in r²SCAN, and a calculation can end in one that is up to 0.1 eV per atom above the lowest, with another gap and another ranking of the magnetic orders. An order of the 5f electrons can distort a crystal far more here than it really does: in our tests it strained a cubic one by 3.5%.", "The ground state's moments on neptunium are the spins alone, without the orbital moments that spin–orbit coupling brings. The real moments on neptunium, and their order, may be quite different, or they may vanish.", "r²SCAN puts the filled 5f levels of neptunium too high and the empty ones too low, so the real gap may be much wider than r²SCAN's, as it was by 1.5 to 2 eV in our tests of three dioxides.", "r²SCAN+U+rVV10 can choose the wrong magnetic order, or give one to a crystal that really has none."], "structure": {"cell": {"a": 7.25, "c": 7.058}, "sites": [["Np", "1a", 0, 0, 0], ["V", "1b", 0, 0, 0.5], ["I", "6k", 0.3218, 0, 0.2661]], "relaxed_in": "r²SCAN+U+rVV10 (U = 1 eV on V)", "starting_structure": "a calculated one from the Alexandria database"}, "ground_state": {"method": "r²SCAN+U+rVV10", "program": "dft", "energy_above_hull_meV_per_atom": null, "magnetic_order": "antiferromagnetic", "kind_of_order_is_decided_in_this_method": false}, "notes_on_the_results": {"notes": ["The electrons settled in another state when the spectrum was calculated.", "The remaining notes are on the crystal's structure and ground state.", "The crystal's relaxation began in space group C2/m with 8 atoms in the primitive cell, and ended within 0.03 Å of the higher symmetry of space group P-31m.", "A run with spin–orbit coupling can settle in several states, so it was started both afresh and from the saved density of a run without the coupling. The start from the density gives the values with the coupling, since it ended 123 meV per Np atom below the fresh start, which had a gap of 0.87 eV. These starts can't rule out a still lower state. Each run that read the density was on the DFT code, and its time includes a repeat of the run that saved it."]}, "run_times": {"this_calculation": ["HSE06 single point with band energies, 2 runs (16 atoms, 12 k-points, bands at 8 k-points, spin-polarised): 6.3 to 10 min each on 32 vCPUs.", "PBEsol+U single point, 2 runs (16 atoms, 4 k-points, spin-polarised): 17 s to 2.1 min each on 4 vCPUs (AMD EPYC).", "PBEsol+U search for the lowest filling of the orbitals (16 atoms, 4 k-points, spin-polarised, light settings): 74 s on 4 vCPUs (AMD EPYC).", "r²SCAN+U+rVV10 single point with independent-particle optics (16 atoms, 72 k-points, 141 empty bands, k·p interpolation between the k-points, spin-polarised): 54 min on 16 vCPUs (AMD EPYC).", "Together these used 24 vCPU-hours."]}}